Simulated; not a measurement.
{"conductor": "AuAl2 (fluorite)", "space_group": "Fm-3m (225)", "shape": "a free-standing (110) film", "atoms_in_the_bare_cut's_repeat": "Al6Au3", "nominal_thickness_nm_at_r²SCAN's_lattice": 0.64, "series": ["The (110) films of AuAl2 (fluorite)", "Conductors' bare films of about 0.7 nm in thickness"], "about": "The ballistic conductance counts the channels that are open along the current, with the atoms at rest. It's the most that this perfect periodic structure could pass, with ideal contacts, and isn't a resistivity: a real line conducts far less once it's longer than a mean free path, and roughness can scatter its surface's states most.", "method": "Plane-wave PAW DFT in VASP, in r²SCAN, PBEsol, RPBE and PBEsol+SOC, at 450 eV, with the datasets Al and Au, about 15 Å of vacuum and no dipole correction. The structure is r²SCAN's, and in PBEsol and RPBE it's scaled evenly to that method's own bulk volume, without being relaxed again. PBEsol+SOC adds spin–orbit coupling to PBEsol's converged potential, without further self-consistency. The self-consistent run, which gives the work function, has a Gaussian smearing of 0.06 eV, and k-points that span 60 Å or more. In its fixed potential we took the bands and their slopes at 728 k-points in r²SCAN, on a mesh that is 3 times as fine near the Fermi level. Our own script then continued each level linearly across its cell of that mesh, found the chemical potential at 300 K, and averaged the number of open channels over the electrons' energies. The bulk's values are calculated likewise, along the same direction. The nominal thickness is that of a layer that holds the conductor's atoms at the bulk's mean volume for an atom. The excess energy is at 0 K, over as much of the bulk crystal as its atoms make. 1 fΩ m² is 10⁻¹⁵ Ω m², and one quantum is 77.5 µS.", "structure_found_by": "It's a flat cut through the crystal. It keeps r²SCAN's bulk lattice along its plane, in the shortest repeat. PBEsol relaxed all its atoms, both as cut and from a shaken start with no symmetry. The shaken one ended no lower, to within 5 meV, so r²SCAN then relaxed the other. Longer repeats and other packings weren't searched, so it needn't be the lowest form, and a real film might reconstruct or break up. r²SCAN's relaxation has 0.1 eV of smearing, and k-points that span 40 Å or more. With those it also tried a start with parallel moments and one with mixed signs. No moment of 0.1 μB stayed that lowers the cell by 3 meV, so the final runs start with no spin.", "tests": "Our sums gave free electrons' exact conductance within 1% in one, two and three dimensions, but they can miscount at a node or a small gap, usually upwards, unless the mesh there is very fine. Several metals' bulk conductances are within about 1% of those that a second code, our DFT code, gave by another method, and CoSi's and CuAl2's within 3%. A finer mesh moved most tested bulks' by at most about 1%. In seven films, of Cu, Ru, Mo, NiAl, MoP, CoSi and NbAs, a cutoff of 600 eV, 5 Å more vacuum, denser k-points or a finer mesh for the bands moved r²SCAN's conductance by at most 1.1%, its excess energy by 0.4% and its work function by 0.03 eV (0.7%). ", "lab_check": "The conductance hasn't been checked against measurements. The work functions missed our check, on 24 clean faces of ten elements, in films of 1.5 nm or more, against Derry, Kern and Worth's recommended values (as arXiv:1902.07811 quotes them). On average r²SCAN's were 0.28 eV (5.9%) off, PBEsol's 0.20 eV (4.2%) and RPBE's 0.41 eV (8.7%), mostly too low, where our mark was 5%. Their changes between faces were 38 to 43% off, against a mark of 35%, though about 89% had the right sign.", "results": {"r²SCAN": {"ballistic_conductance_along": {"[1-10]": {"in_quanta_of_2e2_over_h_per_nm_of_width": 5.89, "per_area_of_the_cross_section_per_fOhm_m2": 0.717, "the_bulk's_per_fOhm_m2": 0.712, "over_the_bulk's": 1.01, "quanta_with_the_chemical_potential_shifted_by_eV": {"-0.2": 6.08, "-0.1": 5.93, "+0.1": 6.29, "+0.2": 6.65}, "conductivity_over_the_bulk's_if_all_states_had_one_lifetime": 0.798}, "[001]": {"in_quanta_of_2e2_over_h_per_nm_of_width": 6.28, "per_area_of_the_cross_section_per_fOhm_m2": 0.764, "the_bulk's_per_fOhm_m2": 0.734, "over_the_bulk's": 1.04, "quanta_with_the_chemical_potential_shifted_by_eV": {"-0.2": 6.5, "-0.1": 6.38, "+0.1": 6.43, "+0.2": 6.21}, "conductivity_over_the_bulk's_if_all_states_had_one_lifetime": 0.818}}, "density_of_states_at_the_chemical_potential_per_eV_and_atom_of_the_conductor": 0.4, "the_bulk's_density_of_states": 0.292, "work_function_eV": 4.65, "excess_energy_eV_per_atom": 0.472, "excess_energy_per_nominal_surface_J_m2": 1.34}, "PBEsol": {"lengths_scaled_by": 0.9993, "ballistic_conductance_along": {"[1-10]": {"in_quanta_of_2e2_over_h_per_nm_of_width": 6.0, "per_area_of_the_cross_section_per_fOhm_m2": 0.731, "the_bulk's_per_fOhm_m2": 0.717, "over_the_bulk's": 1.02, "quanta_with_the_chemical_potential_shifted_by_eV": {"-0.2": 6.23, "-0.1": 6.18, "+0.1": 6.27, "+0.2": 6.6}, "conductivity_over_the_bulk's_if_all_states_had_one_lifetime": 0.813}, "[001]": {"in_quanta_of_2e2_over_h_per_nm_of_width": 6.37, "per_area_of_the_cross_section_per_fOhm_m2": 0.776, "the_bulk's_per_fOhm_m2": 0.742, "over_the_bulk's": 1.04, "quanta_with_the_chemical_potential_shifted_by_eV": {"-0.2": 6.74, "-0.1": 6.62, "+0.1": 6.47, "+0.2": 6.08}, "conductivity_over_the_bulk's_if_all_states_had_one_lifetime": 0.817}}, "density_of_states_at_the_chemical_potential_per_eV_and_atom_of_the_conductor": 0.416, "the_bulk's_density_of_states": 0.302, "work_function_eV": 4.61, "excess_energy_eV_per_atom": 0.47, "excess_energy_per_nominal_surface_J_m2": 1.33}, "RPBE": {"lengths_scaled_by": 1.015, "ballistic_conductance_along": {"[1-10]": {"in_quanta_of_2e2_over_h_per_nm_of_width": 5.99, "per_area_of_the_cross_section_per_fOhm_m2": 0.718, "the_bulk's_per_fOhm_m2": 0.698, "over_the_bulk's": 1.03, "quanta_with_the_chemical_potential_shifted_by_eV": {"-0.2": 6.12, "-0.1": 6.19, "+0.1": 6.15, "+0.2": 6.48}, "conductivity_over_the_bulk's_if_all_states_had_one_lifetime": 0.814}, "[001]": {"in_quanta_of_2e2_over_h_per_nm_of_width": 6.34, "per_area_of_the_cross_section_per_fOhm_m2": 0.76, "the_bulk's_per_fOhm_m2": 0.727, "over_the_bulk's": 1.05, "quanta_with_the_chemical_potential_shifted_by_eV": {"-0.2": 6.69, "-0.1": 6.66, "+0.1": 6.1, "+0.2": 5.8}, "conductivity_over_the_bulk's_if_all_states_had_one_lifetime": 0.797}}, "density_of_states_at_the_chemical_potential_per_eV_and_atom_of_the_conductor": 0.438, "the_bulk's_density_of_states": 0.309, "work_function_eV": 4.43, "excess_energy_eV_per_atom": 0.37, "excess_energy_per_nominal_surface_J_m2": 1.02}, "PBEsol+SOC": {"lengths_scaled_by": 0.9993, "ballistic_conductance_along": {"[1-10]": {"in_quanta_of_2e2_over_h_per_nm_of_width": 5.64, "per_area_of_the_cross_section_per_fOhm_m2": 0.687, "the_bulk's_per_fOhm_m2": 0.666, "over_the_bulk's": 1.03, "quanta_with_the_chemical_potential_shifted_by_eV": {"-0.2": 5.48, "-0.1": 5.68, "+0.1": 6.11, "+0.2": 5.86}, "conductivity_over_the_bulk's_if_all_states_had_one_lifetime": 0.773}, "[001]": {"in_quanta_of_2e2_over_h_per_nm_of_width": 6.1, "per_area_of_the_cross_section_per_fOhm_m2": 0.743, "the_bulk's_per_fOhm_m2": 0.661, "over_the_bulk's": 1.12, "quanta_with_the_chemical_potential_shifted_by_eV": {"-0.2": 5.71, "-0.1": 5.9, "+0.1": 6.23, "+0.2": 5.48}, "conductivity_over_the_bulk's_if_all_states_had_one_lifetime": 0.815}}, "density_of_states_at_the_chemical_potential_per_eV_and_atom_of_the_conductor": 0.448, "the_bulk's_density_of_states": 0.302}}, "agreement_on_the_conductance_per_area": {"[1-10]": {"range_across_methods_as_percent_of_their_mean": 6, "it_is": "within 3% of the bulk's in at least one method"}, "[001]": {"range_across_methods_as_percent_of_their_mean": 4, "it_is": "above the bulk's in every method"}}, "inside_the_film": {"about": "In r²SCAN. The shares of the conductance along [1-10] weigh each state by its projections on the atoms' spheres, which favour d orbitals.", "layers": 3, "spacings_of_the_top_layers_in_the_bulk_and_here_A": [[2.123, 2.11], [2.123, 2.11]], "percent_of_the_conductance_by_layer_from_the_top": [["Al2Au", 35.9], ["Al2Au", 28.2], ["Al2Au", 35.9]]}, "structure_in_r²SCAN": {"repeat_A": [[4.2457, 0.0, 0.0], [0.0, 6.0043, 0.0]], "currents'_directions": {"[1-10]": [1.0, 0.0, 0.0], "[001]": [0.0, 1.0, 0.0]}, "atoms_A": [["Au", 2.123, 3.002, 7.535], ["Al", 0.0, 4.497, 7.467], ["Al", 0.0, 1.507, 7.467], ["Au", 0.0, 6.004, 9.6], ["Al", 2.123, 1.49, 9.6], ["Al", 2.123, 4.514, 9.6], ["Au", 2.123, 3.002, 11.665], ["Al", 0.0, 4.497, 11.733], ["Al", 0.0, 1.507, 11.733]]}, "run_times": ["r²SCAN relaxation of a bulk crystal, in VASP, 2 runs (3 atoms): 28 to 55 s each on 16 vCPUs (AMD EPYC, Intel Xeon).", "r²SCAN bands of a bulk crystal, in VASP (3 atoms): 250 s on 32 vCPUs (AMD EPYC).", "PBEsol relaxation of a bulk crystal, in VASP, 2 runs (3 atoms): 12 to 22 s each on 16 vCPUs (AMD EPYC, Intel Xeon).", "PBEsol bands of a bulk crystal, in VASP (3 atoms): 193 s on 32 vCPUs (AMD EPYC).", "RPBE relaxation of a bulk crystal, in VASP, 2 runs (3 atoms): 10 to 20 s each on 16 vCPUs (Intel Xeon).", "RPBE bands of a bulk crystal, in VASP (3 atoms): 157 s on 32 vCPUs (AMD EPYC).", "PBEsol bands with spin–orbit coupling of a bulk crystal, in VASP (3 atoms): 761 s on 32 vCPUs (Intel Xeon).", "PBEsol relaxation of a film, in VASP, 2 runs (9 atoms): 73 to 185 s each on 16 vCPUs (AMD EPYC).", "r²SCAN relaxation of a film, in VASP (9 atoms): 323 s on 16 vCPUs (AMD EPYC).", "r²SCAN single point of a film, in VASP, 2 runs (9 atoms): 276 to 385 s each on 16 vCPUs (Intel Xeon).", "r²SCAN bands of a film, in VASP (9 atoms): 3,093 s on 16 vCPUs (AMD EPYC).", "r²SCAN single point of a bulk crystal, in VASP (3 atoms): 153 s on 16 vCPUs (AMD EPYC).", "PBEsol bands of a film, in VASP (9 atoms): 2,102 s on 16 vCPUs (AMD EPYC).", "PBEsol single point of a bulk crystal, in VASP (3 atoms): 56 s on 16 vCPUs (AMD EPYC).", "RPBE bands of a film, in VASP (9 atoms): 2,105 s on 16 vCPUs (AMD EPYC).", "RPBE single point of a bulk crystal, in VASP (3 atoms): 65 s on 16 vCPUs (AMD EPYC).", "PBEsol bands with spin–orbit coupling of a film, in VASP (9 atoms): 8,849 s on 16 vCPUs (AMD EPYC)."]}